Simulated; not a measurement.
{"formula": "MnP2", "space_group": "Pnnm", "property": "orbital make-up of the electronic states", "method": {"name": "r²SCAN, with Löwdin's projections of the states", "program": "our DFT code", "known_error": "In our tests on 61 crystals, our DFT code and VASP agreed within 0.05 eV on a centre and 1 point on a share nine times in ten, but another choice of orbitals often changes a share by 10 to 60% of itself, and typically moves a centre by 0.1 eV, or by 0.3 for an early metal's d and 0.7 for a metal's p."}, "notes": ["Our DFT code projects the states on free atoms' orbitals, made orthogonal by Löwdin's method, and our own script averages over energy, so counts and shares are approximate.", "A shell's centre is the mean energy of the middle 80% of its filled states, over all its element's atoms, and its marks are the means around their 10% and 90% points. Its count includes its share of the bonds, so a formally empty shell has one too.", "Energies are from the Fermi level, and states are counted down to −12 eV, or −17 for P 3p. A shell may have gaps between its marks, so its centre is a mean and needn't be a level. Weight in a distant band can pull a mark far out, and the centre too.", "Densities of states are of both spins, and are converged to about 5%, except beside narrow peaks and in dips. Those at the Fermi level are averaged over about 0.1 eV, so beside a steep edge they take in its tail.", "The rest of the states lies in shells that aren't named, such as most elements' outer s, or in no orbital, as between the atoms. Most metals' empty p shells aren't projected on, so their neighbours' counts and shares take in part of that weight.", "The remaining notes are on the crystal's structure and ground state.", "r²SCAN can give a metal moments that are too large, or that the real one lacks, and can choose the wrong order."], "caution": "The crystal's structure or ground state is in some doubt; see the notes after the results.", "structure": {"cell": {"a": 5.079, "b": 5.846, "c": 2.743}, "sites": [["Mn", "2a", 0, 0, 0], ["P", "4g", 0.167, 0.3747, 0]], "relaxed_in": "r²SCAN", "starting_structure": "a calculated one from the Materials Project"}, "values": {"filled_shells": {"Mn 3d": {"electrons_per_atom": 5.9, "centre_eV": -2.28, "lower_mark_eV": -4.9, "upper_mark_eV": -0.5}, "P 3p": {"electrons_per_atom": 3.5, "centre_eV": -4.06, "lower_mark_eV": -8.7, "upper_mark_eV": -1.4}}, "states_at_the_fermi_level_per_eV_per_atom": 0.31, "mean_states_per_eV_per_atom_in_ranges_from_the_fermi_level": {"−1.5 to 0 eV": 0.63, "−0.3 to 0 eV": 0.76, "0 to 0.3 eV": 0.13, "0 to 1.5 eV": 0.36}, "shares_at_the_fermi_level_percent": {"Mn 3d": 74, "P 3p": 18, "the rest": 8}, "states_at_the_fermi_level_per_eV_per_atom_of_its_element": {"Mn 3d": 0.7, "P 3p": 0.084}}, "ground_state": {"method": "r²SCAN", "program": "our DFT code", "energy_above_hull_meV_per_atom": 46, "magnetic_order": "antiferromagnetic"}, "notes_on_the_results": {"notes": ["Within 1.5 eV of the Fermi level the density of states, per eV and atom and averaged over about 0.1 eV, is highest (1.10) at −1.10 eV. Within 1.5 eV of the Fermi level it is lowest (0.019) at −0.65 eV.", "The remaining notes are on the crystal's structure and ground state.", "Learned potentials relaxed some other structures of this formula and put them higher, and DFT didn't calculate them, so one may still be lower.", "In its magnetic order, a distortion strains the crystal by up to 0.4% and shifts atoms by up to 0.01 Å, which is averaged out in the structure that is given."]}, "run_times": {"this_property": ["Our DFT code, r²SCAN single point with density of states (12 atoms, 294 k-points, 1,859-point k-mesh for the density of states, spin-polarised): 61 s on 16 vCPUs (AMD EPYC)."]}}